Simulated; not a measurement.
{"formula": "ZrO2", "space_group": "P4_2/nmc", "property": "point defect", "of": {"defect": "interstitial Ni"}, "method": {"name": "DD-RSH-CAM supercell at one k-point, with the atoms relaxed from where r²SCAN left them after a search in PBEsol, and corrected for its size, with r²SCAN's changes of energy in a larger supercell of 144 atoms", "program": "VASP 6.6.1, with our DFT code for the band gap and the permittivities, and pydefect 0.10.1 for the correction", "known_error": "Only four levels of V to Ni in semiconductors were checked, which were 0.5 eV from measured ones on average and up to 1.2; those tests had no larger supercell and no relaxation in the hybrid. This method failed a later check on impurities of many sorts, though it would have passed without the cases in Ge. It missed 6 of 24 measured levels, and we allowed at most a fifth. With each missed one put at a band edge, it was off by 19% of the gap on average, and a guess of mid-gap by 28%. That leaves out 82 more, which it hadn't settled or hadn't been run for. Of the 17 in hosts other than Ge it missed 3, and was off by 14%, against that guess's 25%."}, "notes": ["Charges from +4 to 0 were calculated, in a supercell of 60 atoms whose images lie 9.6 Å apart. There, at one mean-value k-point, away from Γ, VASP relaxed 23 defect structures with PBEsol, and then, with r²SCAN, the best at each charge that the defect held. A relaxation stops, often at its first step in the second functional, once it is predicted to gain under 4 meV more in the first or 8 meV in the second, and that gain is counted. One that runs out of steps may have up to 50 meV left. The size correction (after Kumagai and Oba) uses a static permittivity of 18 to 75 by axis.", "No charge more positive than +4 was calculated, though it may reach one, so a level may be missing. Only its likeliest places were calculated, so a lower one may have been missed. Only the nearest neighbours are listed, so longer bonds may be left out.", "The remaining notes are on the crystal's structure and ground state.", "The gap in r²SCAN is typically 20 to 30% too narrow, by our tests."], "caution": "Some of these results are doubtful; see the notes after them.", "structure": {"origin_choice": 2, "cell": {"a": 3.601, "c": 5.228}, "sites": [["Zr", "2a", 0.75, 0.25, 0.75], ["O", "4d", 0.25, 0.25, 0.0532]], "relaxed_in": "r²SCAN", "starting_structure": "a calculated one from the Materials Project"}, "values": {"host_band_gap_eV": 6.66, "stable_charges": [4, 3, 2, 1, 0], "further_charges_may_be_stable": true, "transition_levels": [{"charges": "+4/+3", "above_valence_band_eV": 1.03, "below_conduction_band_eV": 5.63}, {"charges": "+3/+2", "above_valence_band_eV": 1.17, "below_conduction_band_eV": 5.49}, {"charges": "+2/+1", "above_valence_band_eV": 5.12, "below_conduction_band_eV": 1.53}, {"charges": "+1/0", "above_valence_band_eV": 6.6, "below_conduction_band_eV": 0.06}], "capture_of_a_carrier": {"charge_before": 1, "captures": "hole", "zero_phonon_line_eV": 5.12, "relaxation_energy_eV": 1.5, "mean_phonon_energy_meV": 57, "huang_rhys_factor": 26.4, "classical_barrier_to_nonradiative_capture_eV": 2.18, "emission_peak_if_radiative_eV": 3.62, "emission_width_at_300_K_eV": 0.77}}, "ground_state": {"method": "r²SCAN", "program": "our DFT code", "energy_above_hull_meV_per_atom": 27, "magnetic_order": "none"}, "notes_on_the_results": {"notes": ["VASP then relaxed the perfect cell and five of the defect's structures in DD-RSH-CAM, on the same lattice. The perfect cell's atoms moved by up to 0.02 Å, which gained 0.04 eV, and the defect's structures were given the same moves beforehand. The valence-band top is the perfect cell's highest level, moved by r²SCAN's step from its k-point to the true top. The gap of 6.66 eV is DD-RSH-CAM's by our DFT code on r²SCAN's structure, plus the 0.04 eV by which relaxing widened it at the cell's k-point. DD-RSH-CAM's share of exact exchange falls from 100% at short range to 20% at long range, which is the inverse of the crystal's electronic permittivity, and is half way between at 0.3 Å. Where a band edge is made of d levels whose shell isn't full, DD-RSH-CAM's gap can be far too wide: by 1 to 3 eV in the monoxides from MnO to NiO (Liu et al., 2020, J. Phys.: Condens. Matter 32, 015502). In our tests it is 0.7 eV too wide in TiO₂, whose shell is empty, and in LiCoO₂, whose cobalt has no moment, it is 6.5 eV where HSE06 gives 4.2.", "With r²SCAN, VASP also relaxed the states that are stable or nearly so in a larger supercell, of 144 atoms whose images lie 12.7 Å apart, and corrected them likewise. That changed their energies by −0.55 eV at +4, −0.34 eV at +3, −0.21 eV at +2, −0.13 eV at +1 and −0.01 eV at 0. DD-RSH-CAM wasn't run in that cell, and its energies at those charges are given the same changes. A still larger cell might move a level by up to as much again, either way.", "As the Fermi level rises through the gap, the defect's charge goes from +4 to +3, then +2, then +1, then 0. (+4/+3) lies 1.03 eV above the valence-band top and 5.63 eV below the conduction-band bottom. (+3/+2) lies 1.17 eV above the valence-band top and 5.49 eV below the conduction-band bottom. (+2/+1) lies 5.12 eV above the valence-band top and 1.53 eV below the conduction-band bottom. (+1/0) lies 6.60 eV above the valence-band top and 0.06 eV below the conduction-band bottom. No negative state was found to be stable in the gap.", "Counting from the valence-band top, the study from r²SCAN's energies, in HSE06's gap of 5.7 eV, has (+4/+2) at 1.69 eV; (+2/+1) at 3.47 eV; (+1/0) at 4.31 eV. That puts (+4/+2) 4.02 eV, (+2/+1) 2.24 eV and (+1/0) 1.40 eV below HSE06's conduction-band bottom.", "At a charge of +2, with two unpaired electrons and 85% of the atoms' spin on one Ni, it has 6 O at 2.00 to 2.07 Å. At a charge of +1, with one unpaired electron and 85% of the atoms' spin on one Ni, it has 6 O at 2.02 to 2.31 Å. At a charge of +3, with one unpaired electron and 75% of the atoms' spin on one Ni, it has 6 O at 1.83 to 1.99 Å. At a charge of 0, it has 8 O at 2.09 to 2.52 Å. At a charge of +4, it has 6 O at 1.81 to 1.86 Å.", "The defect's own relaxation in DD-RSH-CAM gained 0.12 eV at +4, 0.06 eV at +3, 0.05 eV at +2, 0.09 eV at +1 and 0.20 eV at 0.", "At a charge of +1 the defect can capture a hole from the valence-band top, which frees 5.12 eV. The atoms then move, by 3.9 amu^½ Å in mass-weighted distance, and give 1.50 eV to phonons, so the emission peaks at 3.62 eV. Of that relaxation, 0.41 eV is the correction for the cell's size, mostly for the ions' polarisation beyond it. The motion and its forces are only those within the cell. By the forces that set off that motion, the phonons' mean energy is 57 meV, and so the Huang–Rhys factor is 26. That makes the band 0.69 eV wide at half its height in the cold, and 0.77 eV at 300 K. The two states' parabolas cross 2.2 eV up, which is the classical barrier to capture without light. Any error in DD-RSH-CAM's gap passes into these energies. Stiff modes rule the phonons' mean energy, so the Huang–Rhys factor is a lower bound. This isn't the light of a transition within Ni's own d or f shells, which wasn't calculated. This hybrid's light wasn't checked against measurement.", "Where Ni has a partly filled d or f shell, its levels are less sure, since its starting structures and spins come from semilocal functionals, and a hybrid too can misplace such a shell. No run was made at a negative charge, since the search stops where PBEsol shows no level of the defect's own for more electrons, so such a state isn't ruled out.", "In r²SCAN another spin lay about as low at a charge of +4. The hybrid may not have been run with that spin, so such a charge may be more stable than it seems here.", "The charge +3 is stable by only 0.07 eV, which is within this method's error, so it may not be stable at all.", "The functionals r²SCAN, HSE06 and DD-RSH-CAM agree that this defect can turn positive (a donor level), but not on its charges: in r²SCAN it is stable at a charge of +4, +2, +1 and 0; in HSE06 and DD-RSH-CAM at +4, +3, +2, +1 and 0. A level counts here however deep it is, and needn't dope the crystal. Further charges may be stable in each. Of the levels that can be compared, (+1/0) differs most: r²SCAN, HSE06 and DD-RSH-CAM put it 75%, 85% and 99% of the way up their gaps, and differ by 24% of the gap. These results aren't independent: each hybrid starts from r²SCAN's structures and spins and tries no other charge, and r²SCAN takes HSE06's band edges.", "Across a series of dopants between the atoms in this crystal, r²SCAN, HSE06 and DD-RSH-CAM mostly agree on the trend of the levels that all three give as values. Among 11 dopants, 33 pairs of those levels have the same charges and lie at least 5% of the gap apart in some functional, and all three put 28 of these pairs in the same order. That leaves out any level that one of them doesn't settle, on which they may agree less. On whether a dopant can turn positive, negative, both or neither anywhere in the gap, they agree for 10 of the 11 whose stable charges all three give.", "The remaining notes are on the crystal's structure and ground state.", "The crystal lies 27 meV per atom above another structure of this formula, a measured one (COD 2300296) in space group P2_1/c."]}, "run_times": {"this_property": ["Our DFT code, r²SCAN DFPT permittivity and Born charges with their ground state (6 atoms, 150 k-points, further k-points of its own for the field's response): 7 s on 4 vCPUs (AMD EPYC).", "Our DFT code, RPA@r²SCAN dielectric matrix at one q-point with its ground state (6 atoms, 8 k-points, 609 empty bands, 150 eV screening cutoff): 5 s on 4 vCPUs (AMD EPYC).", "Our DFT code, DD-RSH-CAM single point (6 atoms, 72 k-points): 10 s on 16 vCPUs (AMD EPYC).", "Our DFT code, DD-RSH-CAM's screened stand-in single point with band energies (6 atoms, 72 k-points, bands at 4 k-points): 15 s on 16 vCPUs (AMD EPYC).", "Our DFT code, r²SCAN single point (6 atoms, 150 k-points): 6 s on 4 vCPUs (Intel Xeon).", "Our DFT code, HSE06 single point with band energies (6 atoms, 72 k-points, bands at 4 k-points): 11 s on 16 vCPUs (AMD EPYC).", "Our DFT code, r²SCAN single point with band energies (6 atoms, 256 k-points, bands at 4 k-points): 9 s on 4 vCPUs (Intel Xeon).", "Our DFT code, r²SCAN DFPT Γ-point phonons, permittivity and Born charges with their ground state (6 atoms, 150 k-points, further k-points of its own for the field's response): 19 s on 4 vCPUs (AMD EPYC).", "pydefect, finite-size charge corrections, 36 runs: 2 to 3 s each on 4 vCPUs, summing to 83 s.", "Its runs, timed or not, include those on the perfect crystal, and the semilocal search for the defect's structures."]}}